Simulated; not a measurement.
{"formula": "Pt2SnSb3", "space_group": "Pm", "property": "electric field gradients and quadrupole couplings", "method": {"name": "r²SCAN", "program": "dft", "known_error": "These runs use's own PAW data, which differ from the ground state's."}, "notes": ["The gradients are for atoms at rest. Vzz is the tensor's principal value of largest size. A coupling is the size of eQVzz/h, for the isotope's tabulated quadrupole moment Q (Stone, IAEA, INDC(NDS)-0833, 2021). A site's number counts its element's sites in the structure's order.", "Spin–orbit coupling is left out, which can move the gradients at and beside Pt, Sn and Sb. In our tests it moved some heavy elements' by next to nothing, and Bi's in Bi₂Se₃ by over half."], "structure": {"cell": {"a": 5.368, "b": 4.005, "c": 6.607, "beta": 90.85}, "sites": [["Pt", "1a", 0, 0, 0], ["Pt", "1b", 0.4933, 0.5, 0.5031], ["Sn", "1a", 0.7845, 0, 0.3626], ["Sb", "1a", 0.2034, 0, 0.6337], ["Sb", "1b", 0.289, 0.5, 0.135], ["Sb", "1b", 0.7076, 0.5, 0.8682]], "relaxed_in": "r²SCAN", "starting_structure": "a calculated one, made by putting other elements into a structure from the Materials Project or the Crystallography Open Database and relaxing it with the learned potential PET-OMat"}, "values": {"sites": {"Pt1": {"Vzz_1e21_V_per_m2": -8.03, "asymmetry": 0.18, "Vzz_axis": "along its bonds to Sb and Sn"}, "Pt2": {"Vzz_1e21_V_per_m2": 9.0, "asymmetry": 0.38, "Vzz_axis": "along b"}, "Sn": {"Vzz_1e21_V_per_m2": -11.2, "asymmetry": 0.19}, "Sb1": {"Vzz_1e21_V_per_m2": -9.53, "asymmetry": 0.51, "isotope": "121Sb", "quadrupole_coupling_size_MHz": 125, "highest_NQR_line_MHz": 35.9}, "Sb2": {"Vzz_1e21_V_per_m2": 9.68, "asymmetry": 0.18, "isotope": "121Sb", "quadrupole_coupling_size_MHz": 127, "highest_NQR_line_MHz": 37.9}, "Sb3": {"Vzz_1e21_V_per_m2": 8.99, "asymmetry": 0.25, "isotope": "121Sb", "quadrupole_coupling_size_MHz": 118, "highest_NQR_line_MHz": 35.0}}}, "ground_state": {"method": "r²SCAN", "program": "dft", "energy_above_hull_meV_per_atom": 0, "magnetic_order": "none"}, "notes_on_the_results": {"notes": ["By Löwdin's projections in the DFT code, Pt1's d orbitals hold 8.97 electrons, and dxy + dx²−y² − (dxz + dyz)/2 − dz² is −0.03, with z along the axis of Vzz; Pt2's d orbitals hold 9.00 electrons, and dxy + dx²−y² − (dxz + dyz)/2 − dz² is −0.02, with z along the axis of Vzz. These counts move charge from anions to cations, so they compare only between sites with like neighbours, and to about 0.03 electron. A positive imbalance makes Vzz more positive, but uneven p orbitals, which aren't counted, often outweigh it.", "The gradient at Pt1 and Pt2 is what is left of large parts that cancel.", "At Sn, Sb1, Sb2 and Sb3, a coarser mesh of k-points may change the gradient by up to a quarter, or by 0.04 × 10²¹ V/m² where it is small.", "We haven't compared a gradient at Pt1 and Pt2 with measurement, so the known error doesn't cover it."]}, "run_times": {"this_property": ["r²SCAN single point with electric field gradients (6 atoms, 2,772 k-points): 33 s on 16 vCPUs (Intel Xeon).", "r²SCAN single point with electric field gradients on a coarser k-mesh as a check (6 atoms, 1,296 k-points): 2.1 min on 4 vCPUs (Intel Xeon).", "r²SCAN single point (6 atoms, 630 k-points): 57 s on 4 vCPUs (AMD EPYC).", "Together these used 21 vCPU-minutes."]}}